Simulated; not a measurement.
{"formula": "Mg2Ag3Ga8", "space_group": "C2/m", "property": "optical response and colour of a metal", "method": {"name": "r²SCAN", "program": "dft", "known_error": "In our tests on 21 metals, its reflectance near 633 nm missed the measured one by 4 percentage points in the median, but by 19 to 28 in copper, TiN and AuAl₂, and in an earlier test by 38 in VN."}, "notes": ["The spectrum is that of independent particles, without local fields or spin–orbit coupling. The free electrons' damping isn't calculated, but taken as 0.1 eV. The transitions between bands are smeared by 0.1 eV, and their lifetimes, which would smooth peaks and dips, are left out.", "A reflectance is a flat surface's at normal incidence, and the colour is that of its mirror reflection in daylight. They and ε are means over polarisations. The film is free-standing and has that mean ε, and the sunlight is AM1.5G. The sphere is far smaller than the wavelength, and a value for a range is a mean over photon energy.", "r²SCAN puts the filled d bands of Ag too high, so any transitions from them begin too low, in a true metal by some tenths of an eV.", "The lowest plasmon is taken as the first energy at which ε₁ rises through zero with an ε₂ under 2, or under 5 if that zero is sharp. The strongest peak of energy loss can lie far higher. Over 8 eV ε₁ often grazes zero, so the plasmon can be many eV wide, and another zero could have counted. Its energy hasn't been tested against measurement."], "structure": {"cell": {"a": 12.033, "b": 7.591, "c": 5.459, "beta": 97.4}, "sites": [["Mg", "4i", 0.3763, 0, 0.8208], ["Ag", "2a", 0, 0, 0], ["Ag", "4h", 0, 0.1904, 0.5], ["Ga", "4i", 0.188, 0, 0.4021], ["Ga", "4i", 0.4037, 0, 0.3265], ["Ga", "8j", 0.1698, 0.1858, 0.8589]], "relaxed_in": "r²SCAN", "starting_structure": "a calculated one from the Alexandria database"}, "values": {"unscreened_plasma_energy_of_free_electrons_eV": 5.36, "least_unscreened_plasma_energy_over_polarisations_eV": 4.56, "polarisation_of_plasmon_and_onset": "in the direction in which the crystal conducts best", "lowest_plasmon_eV": 12.48, "interband_onset_eV": null, "reflectance_percent": {"450 nm": 74, "550 nm": 74, "633 nm": 73, "650 nm": 73}, "permittivity_at_633_nm": {"ε1": -20, "ε2": 30}, "interband_ε2": {"0.5 eV": 131, "0.75 eV": 83, "1 eV": 67, "1.25 eV": 55, "1.5 eV": 39, "2 eV": 29, "3 eV": 13, "5 eV": 3.1}, "plasmonic_quality_−ε1/ε2_at_633_nm": 0.65, "colour_CIELAB": {"L*": 89, "a*": 0, "b*": 0, "C*": 0}, "sunlight_absorbed_by_an_opaque_piece_percent": 24, "daylight_through_a_10_nm_film_percent": 14, "width_of_hyperbolic_range_eV": 0.0, "absorption_of_a_small_sphere_in_water_um2_per_um3": {"400 to 700 nm": 8.9, "700 to 1350 nm": 2.6}, "mean_interband_ε2_from_800_to_2500_nm": 70}, "ground_state": {"method": "r²SCAN", "program": "dft", "energy_above_hull_meV_per_atom": 125, "magnetic_order": "none"}, "notes_on_the_results": {"notes": ["The free electrons' plasma energy is 5.36 eV (6.3 along b, 5.1 at 43° from c and 4.6 at 36° from a). The plasmon is given for light polarised in the direction in which the crystal conducts best. With the transitions between bands, the lowest plasmon lies at 12.48 eV, where that polarisation's ε₁ rises through zero and ε₂, with the free electrons' part, is 0.54.", "For light polarised in the direction in which the crystal conducts best, the ε₂ of the transitions between bands is already over 1 at 0.3 eV, the lowest energy that is looked at, so no onset is given. A clear window, in which it stays under 1 just above the plasmon, is looked for only where the plasmon lies under 5 eV.", "At 633 nm, by axis, ε is −26 + 24i along b, −25 + 43i at 46° from c and −8.0 + 24i at 38° from a. Depending on the polarisation, the reflectance runs from 64 to 78%, a contrast of 15 points by the unrounded values.", "The absorption of a small sphere of it in water has no strong, clear peak between 0.5 and 5 eV, but rises to 124 μm² per μm³ by 5 eV. The sphere's plasmon needs ε₁ near −3.5 and a small ε₂."]}, "run_times": {"this_property": ["r²SCAN single point with independent-particle optics (13 atoms, 252 k-points, 63-point k-mesh for the optics, 164 bands, k·p interpolation between the k-points): 45 s on 16 vCPUs (Intel Xeon)."]}}